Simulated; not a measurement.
{"formula": "TlMnCl3", "space_group": "Pm-3m", "property": "the elastic constants, and the bulk, shear and Young's moduli", "method": {"name": "small strains, starting from the crystal as relaxed in r²SCAN+D4", "program": "our DFT code", "run_in": "r²SCAN+D4", "as_run": ["Our DFT code strained the relaxed crystal, in r²SCAN+D4."], "in_general": "The cell is strained slightly along each independent direction, its atoms are relaxed, and the elastic constants are read from the stresses, in the ground state's own method and magnetic order. The moduli are Hill's means for a dense polycrystal at 0 K. They say how a perfect crystal gives at first, and nothing of when it yields or breaks. Our DFT code, VASP or ABINIT gives the forces and stresses, and our own scripts fit the constants to them. Outside our DFT code they also relax the atoms, and they correct VASP's stress for its cutoff."}, "notes": ["Our DFT code strained the relaxed crystal, in r²SCAN+D4."], "values": {"bulk_modulus_in_GPa": 40, "shear_modulus_in_GPa": 20, "Young's_modulus_in_GPa": 52}, "structure": {"cell": {"a": 4.978}, "sites": [["Tl", "1a", 0, 0, 0], ["Mn", "1b", 0.5, 0.5, 0.5], ["Cl", "3c", 0, 0.5, 0.5]], "relaxed_in": "r²SCAN+D4", "starting_structure": "a calculated one from the Materials Project"}, "notes_on_the_results": {"notes": ["Elastic constants in GPa (atoms relaxed under strains of about 1%): C₁₁ = 71.0, C₁₂ = 25.2, C₄₄ = 18.9.", "A polycrystal, by Hill's mean: bulk modulus 40.5 GPa, shear modulus 20.4 GPa, Young's modulus 52.4 GPa, Poisson's ratio 0.28.", "A scan of these strained cells with the program dftd4 found no sharp step in D4."]}, "run_times": {"this_calculation": ["Our DFT code, r²SCAN+D4 relaxation in a fixed cell for the elastic constants, 2 runs (10 atoms, 4×4×4 k-mesh, spin-polarised, 1 step): 4 to 6 s each on 16 vCPUs (AMD EPYC).", "Our DFT code, r²SCAN+D4 relaxation in a fixed cell for the elastic constants (10 atoms, 4×4×4 k-mesh, spin-polarised, 1 step): 6 s on 4 vCPUs (AMD EPYC).", "dftd4, D4 dispersion coefficients under strain (10 atoms): 1 s on 4 vCPUs (AMD EPYC).", "Together these used 3.1 vCPU-minutes."]}}